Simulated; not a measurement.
{"formula": "K3Pb2NbS6", "space_group": "C2/m", "property": "band gap", "method": {"name": "HSE06, without phonons or spin–orbit coupling, but for the values that name the coupling", "program": "dft", "known_error": "In our tests on 150 semiconductors to which it gave 1 to 4 eV, HSE06 missed the measured gap by 0.3 eV on average, and was up to about 1 eV too narrow in ionic ones."}, "notes": ["The change that spin–orbit coupling makes to the gap is from HSE06 made self-consistent with it.", "In our tests on 16 gaps under 4 eV, HSE06 with the coupling was 0.2 eV narrower than measured on average, and it can be 1 eV narrower in an ionic crystal.", "Coordinates of k are in the reciprocal axes of the conventional cell."], "values": {"band_gap_eV": 1.34, "gap_type": "indirect, but nearly direct", "valence_top_at": "zone-boundary point k = (0.5, 0.5, 0)", "conduction_bottom_at": "zone-boundary point k = (0, 1, 0.5)", "least_direct_gap_eV": 1.36, "least_direct_gap_at": "zone-boundary point k = (0.5, 0.5, −0.5)", "band_gap_with_spin_orbit_eV": 1.26, "gap_type_with_spin_orbit": "direct, or nearly so", "least_direct_gap_with_spin_orbit_eV": 1.26}, "structure": {"cell": {"a": 7.097, "b": 12.246, "c": 7.441, "beta": 108.64}, "sites": [["K", "2a", 0, 0, 0], ["K", "4g", 0, 0.3235, 0], ["Pb", "4h", 0, 0.1651, 0.5], ["Nb", "2d", 0, 0.5, 0.5], ["S", "4i", 0.2805, 0, 0.7046], ["S", "8j", 0.2127, 0.3544, 0.7018]], "relaxed_in": "r²SCAN+rVV10", "starting_structure": "a calculated one from the Alexandria database"}, "ground_state": {"method": "r²SCAN+rVV10", "program": "dft", "energy_above_hull_meV_per_atom": 42, "band_gap_eV": 0.96, "band_gap_with_spin_orbit_eV": 0.89, "magnetic_order": "none"}, "run_times": {"this_property": ["HSE06 single point with band energies, 2 runs (12 atoms): 13 s (18 k-points, bands at 4 k-points) and 43 s (63 k-points, bands at 7 k-points) on 16 vCPUs (Intel Xeon).", "HSE06+SOC single point with band energies (12 atoms, 18 k-points, bands at 4 k-points): 3.5 min on 16 vCPUs (Intel Xeon).", "Together these used 71 vCPU-minutes."]}}